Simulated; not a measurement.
{"formula": "SrZnSi", "space_group": "P6_3/mmc", "property": "Seebeck coefficient against doping and temperature", "of": {"carriers": "electrons"}, "method": {"name": "Boltzmann equation at a constant relaxation time, on r²SCAN's bands with spin–orbit coupling", "program": "The DFT code and BoltzTraP2 26.3.1", "known_error": "In our tests on six undoped semimetals at 300 K, it had the wrong sign in four, and missed the measured coefficients by 9 to 177 μV/K. In later tests with the DFT code on ScAs and WSi₂, whose bands overlap by over 1 eV, it had the right signs, and missed their small coefficients by up to 7 μV/K. Our only test on a doped crystal whose bands overlap by over 0.1 eV in r²SCAN was Cu₃SbSe₄, which is really a semiconductor, and there it missed measured coefficients by up to 340 μV/K. Our checks add no k-points between the lines that a note describes, so a value can occasionally be off by several times what they show, above all where many bands cross near an edge, as in a supercell."}, "notes": ["Each mass is that of one parabolic band with as many electrons and the same conductivity or Seebeck coefficient. Those are of the electrons alone, and count the undoped crystal's own among them.", "The values without an axis are for grains of all orientations side by side.", "While one sign of carrier conducts, the coefficient depends on how the relaxation time changes with energy, and not on its length. The second set of values has scattering in proportion to the density of states, which in doped crystals missed measurements by more, nearly always falling short, and sometimes had the wrong sign. Among undoped semimetals it had the measured sign in CoSi, NbP, NbAs, TaAs and ScAs, but on r²SCAN's bands not in Fe₂VAl.", "Doping only moves the Fermi level in the static crystal's bands, which is crude at 10²¹ per cm³. Phonon drag and polarons are left out, and whether the crystal can be so doped or so heated isn't calculated."], "caution": "Some of these results are doubtful; see the notes after them.", "values": {"net_doping_per_cm3": [1e+18, 1e+19, 1e+20, 1e+21], "seebeck_coefficient_microvolt_per_K": {"300 K": [-8, -8, -9, -14], "600 K": [-10, -10, -12, -26], "900 K": [-7, -8, -11, -33]}, "seebeck_coefficient_with_scattering_by_density_of_states_microvolt_per_K": {"300 K": [17, 17, 14, 4], "600 K": [44, 44, 41, 19], "900 K": [50, 50, 50, 37]}, "seebeck_coefficient_by_axis_microvolt_per_K": {"a": {"300 K": [-4, -4, -5, -10], "600 K": [-2, -3, -5, -16], "900 K": [4, 4, 1, -19]}, "c": {"300 K": [-46, -46, -46, -40], "600 K": [-80, -80, -81, -78], "900 K": [-108, -109, -110, -106]}}, "conductivity_over_relaxation_time_1e18_per_ohm_m_s": {"300 K": [63, 63, 64, 76], "600 K": [65, 65, 66, 77], "900 K": [70, 70, 70, 79]}, "conductivity_over_relaxation_time_by_axis_1e18_per_ohm_m_s": {"a": {"300 K": [86, 86, 86, 96], "600 K": [89, 89, 89, 97], "900 K": [94, 94, 94, 99]}, "c": {"300 K": [17, 18, 19, 35], "600 K": [19, 19, 20, 36], "900 K": [21, 21, 22, 37]}}, "undoped_seebeck_coefficient_microvolt_per_K": {"300 K": -8, "600 K": -10, "900 K": -7}, "undoped_seebeck_coefficient_with_scattering_by_density_of_states_microvolt_per_K": {"300 K": 17, "600 K": 44, "900 K": 50}, "undoped_seebeck_coefficient_by_axis_microvolt_per_K": {"a": {"300 K": -4, "600 K": -2, "900 K": 4}, "c": {"300 K": -46, "600 K": -80, "900 K": -108}}, "undoped_conductivity_over_relaxation_time_1e18_per_ohm_m_s": {"300 K": 63, "600 K": 65, "900 K": 70}, "undoped_conductivity_over_relaxation_time_by_axis_1e18_per_ohm_m_s": {"a": {"300 K": 86, "600 K": 89, "900 K": 94}, "c": {"300 K": 17, "600 K": 19, "900 K": 21}}, "undoped_carriers_of_each_sign_per_cm3": {"300 K": 4.6e+20, "600 K": 5e+20, "900 K": 5.8e+20}, "fermi_level_above_the_conduction_band_bottom_eV": {"300 K": [0.11, 0.11, 0.13, 0.23], "600 K": [0.1, 0.1, 0.12, 0.22], "900 K": [0.09, 0.09, 0.1, 0.2]}, "conductivity_mass_in_electron_masses": {"300 K": [0.67, 0.67, 0.68, 0.74], "600 K": [0.7, 0.7, 0.71, 0.77], "900 K": [0.76, 0.76, 0.76, 0.82]}, "seebeck_mass_in_electron_masses": {"300 K": [1.7, 1.7, 1.6, 1.6], "600 K": [1.7, 1.7, 1.7, 1.7], "900 K": [1.7, 1.7, 1.7, 1.7]}, "highest_power_factor_over_relaxation_time_1e10_W_per_m_K2_s": {"300 K": 1.5, "600 K": 5.2, "900 K": 8.5}, "doping_at_that_power_factor_per_cm3": {"300 K": 1e+21, "600 K": 1e+21, "900 K": 1e+21}, "seebeck_coefficient_at_that_power_factor_microvolt_per_K": {"300 K": -14, "600 K": -26, "900 K": -33}, "overlap_of_these_bands_eV": 0.59}, "structure": {"cell": {"a": 4.274, "c": 9.037}, "sites": [["Sr", "2a", 0, 0, 0], ["Zn", "2c", "1/3", "2/3", 0.25], ["Si", "2d", "1/3", "2/3", 0.75]], "relaxed_in": "r²SCAN", "starting_structure": "a calculated one from the Materials Project"}, "ground_state": {"method": "r²SCAN", "program": "dft", "energy_above_hull_meV_per_atom": 0, "magnetic_order": "none"}, "notes_on_the_results": {"notes": ["The undoped crystal's own electrons and holes change the coefficient by 10 μV/K or more up to 10²¹ per cm³ at 300 K, up to 10²¹ at 600 K and up to 10²¹ at 900 K, and the second set's often at heavier doping and lower temperature too. Those values hang on the overlap, and on giving electrons and holes the same relaxation time. r²SCAN can close a real gap. HSE06 gives these bands no gap.", "The bands have an overlap of 0.59 eV, against an overlap of 0.57 eV without spin–orbit coupling. A narrow gap or an overlap can change much with the method, and these results with it.", "Within 0.3 eV of their bottom, the conduction bands have minima at M (3 valleys). Valleys with a barrier of under 15 meV between them count as one. Where two bands cross, the interpolation can make the crossing look like a valley.", "The sums count the calculated bands' states within 1.2 eV of the band edges, with BoltzTraP2's limit on the Fermi function's argument (fd._FD_XMAX) set to 60. For the second set, our script finds the mean squared velocity at each energy in bins of 0.005 meV, on up to eight randomly shifted k-meshes.", "BoltzTraP2 interpolated the bands from 2,843 k-points that symmetry leaves distinct, and misses further points near the edges by about 3 meV. The crystal's lattice planes lie up to 9.0 Å apart, so each k-point near a band edge was put on a line of 16 across the zone, at right angles to those planes. As a check, the sums were repeated with lines of half as many, and with a Fourier series that is smoother from one line to the next, and on a coarser mesh of the interpolated bands, each time with other random shifts. That changes the given tables of Seebeck coefficients and conductivities by 3% or less, with a coefficient's size taken as at least 86 μV/K and at most 500.", "If the real crystal has a gap, even HSE06 may leave it too narrow or closed, since the structure was relaxed without one, which can move the bonds that set it.", "The undoped values hang on the overlap, and the coefficient above all on the assumption that electrons and holes have the same relaxation time. At 300, 600 and 900 K the two sets disagree even in its sign, so the bands alone don't settle it.", "The highest power factor is sought among the dopings of 10¹⁷ to 10²¹ per cm³ that give the coefficient the carriers' own sign, and leave the Fermi level within 0.5 eV of the overlap. At 300, 600 and 900 K it is still rising at one of those limits. At 300, 600 and 900 K its coefficient is under 100 μV/K in size, so the carriers' own conduction of heat would leave a poor thermoelectric.", "The remaining notes are on the crystal's structure and ground state.", "Learned potentials relaxed some other structures of this formula and put them higher, and DFT didn't calculate them, so one may still be lower."]}, "run_times": {"this_property": ["r²SCAN+SOC single point with band energies, 4 runs (6 atoms, 500 k-points): from 10 s (bands at 36 k-points) to 23 s (bands at 244 k-points) on 16 vCPUs (AMD EPYC), summing to 75 s.", "r²SCAN+SOC single point with band energies, 9 runs (6 atoms, 500 k-points): from 71 s (bands at 244 k-points) to 4.5 min (bands at 245 k-points) on 4 vCPUs (Intel Xeon), summing to 22 min.", "BoltzTraP2, band interpolation and Boltzmann transport, 4 runs (6 atoms, 9 bands): from 88 s to 3.7 min (both of those: 2,843 irreducible k-points) on 4 vCPUs, summing to 10 min.", "BoltzTraP2, band interpolation and search for valleys (6 atoms, 9 bands, 650 irreducible k-points): 24 s on 4 vCPUs (AMD EPYC).", "Together these used 2.5 vCPU-hours."]}}